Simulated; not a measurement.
{"formula": "TlTaCl6", "space_group": "C2/c", "property": "spin–orbit splittings at the band edges", "method": {"name": "r²SCAN with spin–orbit coupling", "program": "dft", "known_error": "In our tests on 11 semiconductors with no atom heavier than tellurium, r²SCAN's split-off energies were typically 5% under the measured ones (in Carrier and Wei, arXiv:cond-mat/0403409), while its gaps are usually too narrow, and its spin splittings have had only one test against measurement (Sakano et al., arXiv:1205.3005)."}, "notes": ["The bands, and so the gap, were made self-consistent with spin–orbit coupling, with no atom moved.", "The crystal has an inversion, which with time reversal keeps every level twofold, so no band's spins are split.", "Coordinates of k are in the reciprocal axes of the conventional cell.", "The remaining notes are on the crystal's structure and ground state.", "The gap of a halide in r²SCAN+rVV10 is typically 25 to 35% too narrow, by our tests."], "values": {"r²SCAN_gap_without_the_coupling_eV": 2.98, "r²SCAN_gap_with_the_coupling_eV": 2.92, "valence_top_at": "near k = (0.25, 0.33, −0.33)", "conduction_bottom_at": "Γ", "valence_spin_splitting_meV": 0, "valence_spin_splitting_coefficient_α_eV_Å": 0, "conduction_spin_splitting_meV": 0, "conduction_spin_splitting_coefficient_α_eV_Å": 0}, "structure": {"cell": {"a": 11.708, "b": 6.103, "c": 11.786, "beta": 101.19}, "sites": [["Tl", "4e", 0, 0.0849, 0.25], ["Ta", "4c", 0.25, 0.25, 0], ["Cl", "8f", 0.0768, 0.4017, 0.8936], ["Cl", "8f", 0.1454, 0.0654, 0.5332], ["Cl", "8f", 0.2121, 0.4091, 0.171]], "relaxed_in": "r²SCAN+rVV10", "starting_structure": "a calculated one from the Materials Project"}, "ground_state": {"method": "r²SCAN+rVV10", "program": "dft", "energy_above_hull_meV_per_atom": 0, "magnetic_order": "none"}, "notes_on_the_results": {"notes": ["Without the coupling, neither edge is a threefold level that lies clear of the other bands, so no split-off energy is given."]}, "run_times": {"this_property": ["r²SCAN single point (16 atoms, 24 k-points): 10 s on 4 vCPUs (Intel Xeon).", "r²SCAN single point (16 atoms, 98 k-points): 8 s on 16 vCPUs (Intel Xeon).", "r²SCAN single point with band energies (16 atoms, 24 k-points, bands at 79 k-points): 8 s on 16 vCPUs (AMD EPYC).", "r²SCAN single point with band energies, 2 runs (16 atoms, 24 k-points): 14 s (bands at 15 k-points) and 17 s (bands at 20 k-points) on 4 vCPUs (Intel Xeon).", "r²SCAN+SOC single point with band energies (16 atoms, 24 k-points, with a search for the band edges over many further k-points): 35 s on 16 vCPUs (Intel Xeon).", "Together these used 16 vCPU-minutes."]}}